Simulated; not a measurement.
{"formula": "C12H16FeN2O8", "space_group": "C2/m", "property": "effective masses", "method": {"name": "r²SCAN+rVV10 without spin–orbit coupling or phonons, as the bare bands' conductivity masses, averaged over each edge's carriers at 300 K", "program": "The DFT code and BoltzTraP2 26.3.1"}, "notes": ["A carrier's mass is the harmonic mean over directions.", "The distance to the next band is the least at one k-point, among the states within 0.1 eV of the edge.", "The moments are held in their order, which a real crystal may have lost at 300 K. Another order, even of nearly the same energy, can halve or double a heavy mass.", "Values are capped at 50 mₑ. A heavier mass is only rough, and the interpolation's noise can make it far too light.", "The remaining notes are on the crystal's structure and ground state.", "Without a U, the gap in r²SCAN+rVV10 of a compound with moments on an open d shell can be several times too narrow.", "r²SCAN+rVV10 can choose the wrong magnetic order, or give one to a crystal that really has none."], "caution": "Some of these results are doubtful; see the notes after them.", "values": {"electron_mass_mₑ": 2.9, "electron_masses_by_direction_mₑ": {"at 10° from the normal to the bc plane": 2.1, "along b": 3.4, "at 10° from c": 3.8}, "electron_density_of_states_mass_mₑ": 2.5, "effective_density_of_conduction_states_at_300_K_per_cm3": 9.7e+19, "distance_to_the_next_conduction_band_of_its_spin_eV": 0.0, "hole_mass_mₑ": "over 50", "hole_masses_by_direction_mₑ": {"along b": "over 50", "along a": "over 50", "normal to the ab plane": "over 50"}, "hole_density_of_states_mass_mₑ": 17, "effective_density_of_valence_states_at_300_K_per_cm3": 1.7e+21, "distance_to_the_next_valence_band_of_its_spin_eV": 1.23}, "structure": {"cell": {"a": 13.939, "b": 6.61, "c": 8.437, "beta": 117.49}, "sites": [["N", "4i", 0.1492, 0, 0.2395], ["H", "4i", 0.07, 0, 0.3959], ["H", "4i", 0.2451, 0, 0.111], ["H", "4i", 0.4154, 0, 0.6861], ["H", "4i", 0.418, 0, 0.3873], ["H", "8j", 0.0985, 0.1625, 0.827], ["H", "8j", 0.1095, 0.3194, 0.9781], ["Fe", "2a", 0, 0, 0], ["C", "4i", 0.1482, 0, 0.3973], ["C", "4i", 0.2313, 0, 0.7287], ["C", "4i", 0.2417, 0, 0.5601], ["C", "4i", 0.2462, 0, 0.2407], ["C", "4i", 0.3417, 0, 0.5605], ["C", "4i", 0.3431, 0, 0.3967], ["O", "4i", 0.1365, 0, 0.712], ["O", "4i", 0.3163, 0, 0.876], ["O", "8j", 0.06, 0.224, 0.888]], "relaxed_in": "r²SCAN+rVV10", "starting_structure": "a measured one from the Crystallography Open Database"}, "ground_state": {"method": "r²SCAN+rVV10", "program": "dft", "energy_above_hull_meV_per_atom": 152, "magnetic_order": "antiferromagnetic", "kind_of_order_is_decided_in_this_method": false}, "notes_on_the_results": {"notes": ["Holes: 210 mₑ along b, 230 along a and 5700 normal to the ab plane, with a harmonic mean of 330. Their density-of-states mass, with all bands and valleys, is 16.6 mₑ. At the edge's own wavevector, the next band of its spin lies 1.31 eV lower. Among the states within 0.1 eV of the edge, that vertical distance falls to about 1.23 eV.", "The gap of these bands, 0.94 eV, is well under HSE06's, 2.35, but HSE06 can overstate the gaps of such compounds, so either may be the nearer.", "The magnetic cell is twice as large as the crystal's primitive cell. That folds the bands, so the next band can be the same one, brought from another wavevector.", "The remaining notes are on the crystal's structure and ground state.", "Its volume ends 7% smaller than in the measured structure from which it began. The calculation leaves out thermal and zero-point expansion.", "The magnetic order is undecided, since the lowest states are too close to rank with confidence.", "The gap depends on the order: in r²SCAN+rVV10 and on the same k-points, another state, with a net moment of 4.0 μB per formula unit, has a gap that is 0.10 eV narrower."], "on_the_method": {"known_error": "We have no test on magnets or on crystals of molecules or on bands as narrow as its holes', whose masses depend strongly on the functional, and whose real carriers often hop as small polarons."}}, "run_times": {"this_property": ["r²SCAN+rVV10 single point with band energies, 5 runs (78 atoms, 64 k-points, spin-polarised): from 29 s (bands at 12 k-points) to 4.1 min (bands at 320 k-points) on 16 vCPUs (AMD EPYC), summing to 10 min.", "BoltzTraP2, band interpolation and Boltzmann transport (78 atoms, 14 bands, 97 irreducible k-points): 7 s on 4 vCPUs (AMD EPYC).", "Together these used 2.7 vCPU-hours."]}}